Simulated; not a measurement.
{"formula": "CsS3", "space_group": "P-1", "property": "Seebeck coefficient against doping and temperature", "of": {"carriers": "electrons"}, "method": {"name": "Boltzmann equation at a constant relaxation time, on r²SCAN's bands with spin–orbit coupling and without rVV10", "program": "The DFT code and BoltzTraP2 26.3.1", "known_error": "In our only tests with gaps over 1 eV in r²SCAN, on three oxides and TiCoSb, whose gaps reach 2.2 eV, it fell short of all 14 measured coefficients, typically by a third. Our checks add no k-points between the lines that a note describes, so a value can occasionally be off by several times what they show, above all where many bands cross near an edge, as in a supercell."}, "notes": ["Each mass is that of one parabolic band with as many electrons and the same conductivity or Seebeck coefficient.", "The values without an axis are for grains of all orientations side by side. In so low a symmetry the axes are the conductivity's principal ones, which are found anew at each doping and temperature.", "While one sign of carrier conducts, the coefficient depends on how the relaxation time changes with energy, and not on its length. The second set of values has scattering in proportion to the density of states, which in doped crystals missed measurements by more, nearly always falling short, and sometimes had the wrong sign.", "The highest power factor is sought among the dopings of 10¹⁷ to 10²¹ per cm³ that give the coefficient the carriers' own sign, and leave the Fermi level within 0.5 eV of the gap.", "Doping only moves the Fermi level in the static crystal's bands, which is crude at 10²¹ per cm³. Phonon drag and polarons are left out, and whether the crystal can be so doped or so heated isn't calculated.", "The remaining notes are on the crystal's structure and ground state.", "The gap in r²SCAN+rVV10 is typically 20 to 30% too narrow, by our tests."], "values": {"net_doping_per_cm3": [1e+18, 1e+19, 1e+20, 1e+21], "seebeck_coefficient_microvolt_per_K": {"300 K": [-605, -407, -210, -45], "600 K": [-676, -478, -281, -107], "900 K": [-727, -529, -332, -150]}, "seebeck_coefficient_with_scattering_by_density_of_states_microvolt_per_K": {"300 K": [-577, -380, -186, -26], "600 K": [-646, -448, -250, -66], "900 K": [-690, -492, -295, -109]}, "seebeck_coefficient_by_axis_microvolt_per_K": {"best conducting": {"300 K": [-613, -414, -219, -49], "600 K": [-679, -481, -283, -96], "900 K": [-716, -518, -320, -126]}, "second": {"300 K": [-586, -387, -185, 26], "600 K": [-642, -444, -246, -95], "900 K": [-715, -517, -322, -171]}, "third": {"300 K": [-640, -442, -253, -128], "600 K": [-774, -576, -380, -200], "900 K": [-828, -630, -432, -234]}}, "conductivity_over_relaxation_time_1e18_per_ohm_m_s": {"300 K": [0.011, 0.11, 1.0, 6.1], "600 K": [0.0078, 0.078, 0.75, 5.6], "900 K": [0.0061, 0.061, 0.6, 4.9]}, "conductivity_over_relaxation_time_by_axis_1e18_per_ohm_m_s": {"best conducting": {"300 K": [0.022, 0.22, 2.1, 15], "600 K": [0.016, 0.16, 1.6, 12], "900 K": [0.013, 0.13, 1.2, 10]}, "second": {"300 K": [0.0099, 0.098, 0.91, 2.4], "600 K": [0.0056, 0.055, 0.51, 2.7], "900 K": [0.0039, 0.039, 0.37, 2.8]}, "third": {"300 K": [0.0011, 0.011, 0.11, 1.3], "600 K": [0.0014, 0.014, 0.14, 1.8], "900 K": [0.0018, 0.018, 0.18, 2.1]}}, "undoped_seebeck_coefficient_microvolt_per_K": {"900 K": -193}, "undoped_seebeck_coefficient_with_scattering_by_density_of_states_microvolt_per_K": {"900 K": -332}, "undoped_seebeck_coefficient_by_axis_microvolt_per_K": {"best conducting": {"900 K": -569}, "second": {"900 K": 365}, "third": {"900 K": null}}, "undoped_conductivity_over_relaxation_time_1e18_per_ohm_m_s": {"900 K": 8e-05}, "undoped_conductivity_over_relaxation_time_by_axis_1e18_per_ohm_m_s": {"best conducting": {"900 K": 0.00012}, "second": {"900 K": 7.3e-05}, "third": {"900 K": 4.3e-05}}, "undoped_carriers_of_each_sign_per_cm3": {"900 K": 7600000000000000.0}, "fermi_level_above_the_conduction_band_bottom_eV": {"300 K": [-0.13, -0.07, 0.0, 0.12], "600 K": [-0.31, -0.19, -0.06, 0.1], "900 K": [-0.51, -0.33, -0.15, 0.07]}, "conductivity_mass_in_electron_masses": {"300 K": [2.6, 2.6, 2.7, 4.6], "600 K": [3.6, 3.6, 3.7, 5.1], "900 K": [4.6, 4.6, 4.7, 5.7]}, "seebeck_mass_in_electron_masses": {"300 K": [2.4, 2.4, 2.3, 1.5], "600 K": [2.1, 2.1, 2.0, 1.9], "900 K": [2.0, 2.0, 2.0, 2.0]}, "highest_power_factor_over_relaxation_time_1e10_W_per_m_K2_s": {"300 K": 4.7, "600 K": 7.6, "900 K": 11}, "doping_at_that_power_factor_per_cm3": {"300 K": 1e+20, "600 K": 4e+20, "900 K": 7e+20}, "seebeck_coefficient_at_that_power_factor_microvolt_per_K": {"300 K": -181, "600 K": -177, "900 K": -171}, "gap_of_these_bands_eV": 1.8}, "structure": {"cell": {"a": 4.598, "b": 9.148, "c": 11.563, "alpha": 85.32, "beta": 84.54, "gamma": 89.32}, "sites": [["Cs", "2i", 0.0491, 0.3292, 0.403], ["Cs", "2i", 0.1024, 0.6957, 0.1128], ["S", "2i", 0.2015, 0.0097, 0.7082], ["S", "2i", 0.3598, 0.213, 0.133], ["S", "2i", 0.3604, 0.9677, 0.8712], ["S", "2i", 0.4163, 0.6078, 0.8322], ["S", "2i", 0.4702, 0.3479, 0.6468], ["S", "2i", 0.495, 0.1365, 0.5994]], "relaxed_in": "r²SCAN+rVV10", "starting_structure": "a measured one from the Crystallography Open Database"}, "ground_state": {"method": "r²SCAN+rVV10", "program": "dft", "energy_above_hull_meV_per_atom": 0, "magnetic_order": "none"}, "notes_on_the_results": {"notes": ["The bands have a gap of 1.80 eV, against a gap of 1.80 eV without spin–orbit coupling.", "Within 0.3 eV of their bottom, the conduction bands have minima at the zone-boundary point k = (0, 0.5, 0) (one valley) and at the zone-boundary point k = (0, 0, 0.5) (one valley, 0.16 eV higher). Here k is in the reciprocal axes of the conventional cell. Valleys with a barrier of under 15 meV between them count as one. Where two bands cross, the interpolation can make the crossing look like a valley.", "The sums count the calculated bands' states within 1.2 eV of the band edges, with BoltzTraP2's limit on the Fermi function's argument (fd._FD_XMAX) set to 60. For the second set, our script finds the mean squared velocity at each energy in bins of 0.005 meV, on up to eight randomly shifted k-meshes.", "BoltzTraP2 interpolated the bands from 556 k-points that symmetry leaves distinct, and misses further points near the edges by about 1 meV. The crystal's lattice planes lie up to 11.5 Å apart, so each k-point near a band edge was put on a line of 12 across the zone, at right angles to those planes. As a check, the sums were repeated with lines of half as many, and with a Fourier series that is smoother from one line to the next, each time with other random shifts. That changes the given tables of Seebeck coefficients and conductivities by 3% or less, with a coefficient's size taken as at least 86 μV/K and at most 500. Any that it changes by over 5%, or doesn't give, is null, as is an axis's coefficient wherever its conductivity is. So is any mass or power factor that rests on one, or itself changes by over 10%, or whose best doping isn't settled.", "The undoped values hang on the gap, and the coefficient above all on the assumption that electrons and holes have the same relaxation time. At 900 K they hold only for a perfect crystal, since a real one's defects can outnumber so few carriers. At 300 and 600 K so few carriers cross the gap that they aren't given."]}, "run_times": {"this_property": ["r²SCAN single point (16 atoms, 20 k-points): 10 s on 4 vCPUs (AMD EPYC).", "r²SCAN single point (16 atoms, 84 k-points): 10 s on 16 vCPUs (AMD EPYC).", "r²SCAN single point with band energies, 2 runs (16 atoms, 20 k-points): 10 s (bands at 30 k-points) and 15 s (bands at 98 k-points) on 16 vCPUs (AMD EPYC).", "r²SCAN single point with band energies (16 atoms, 20 k-points, bands at 15 k-points): 15 s on 4 vCPUs (AMD EPYC).", "r²SCAN+SOC single point with band energies, 2 runs (16 atoms, 20 k-points): 29 s (bands at 43 k-points) and 1.9 min (bands at 191 k-points) on 16 vCPUs (AMD EPYC).", "r²SCAN+SOC single point with band energies, 2 runs (16 atoms, 20 k-points, bands at 184 k-points): 88 s to 3.2 min each on 16 vCPUs (Intel Xeon).", "BoltzTraP2, band interpolation and Boltzmann transport, 3 runs (16 atoms, 13 bands): from 7 s (280 irreducible k-points) to 13 s (556 irreducible k-points) on 4 vCPUs (AMD EPYC), summing to 30 s.", "BoltzTraP2, band interpolation and search for valleys (16 atoms, 13 bands, 194 irreducible k-points): 2 s on 4 vCPUs (AMD EPYC).", "Together these used 2.1 vCPU-hours."]}}